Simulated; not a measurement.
{"formula": "Ca2Ni2Si", "space_group": "Immm", "property": "band gap", "method": {"name": "HSE06, without phonons or spin–orbit coupling", "program": "dft", "known_error": "In our tests HSE06 closed several narrow gaps, of up to 0.3 eV, and an optical one of 0.75 eV. A zero can also be false where the real crystal has a lower symmetry."}, "structure": {"cell": {"a": 3.917, "b": 5.307, "c": 8.968}, "sites": [["Ca", "4i", 0, 0, 0.3105], ["Ni", "4g", 0, 0.2321, 0], ["Si", "2b", 0, 0.5, 0.5]], "relaxed_in": "r²SCAN", "starting_structure": "a calculated one from the Alexandria database"}, "values": {"band_gap_eV": 0.0}, "ground_state": {"method": "r²SCAN", "program": "dft", "energy_above_hull_meV_per_atom": 21, "band_gap_eV": 0.0, "magnetic_order": "none"}, "run_times": {"this_property": ["HSE06 single point with band energies (5 atoms, 147 k-points, bands at 9 k-points): 14 s on 16 vCPUs (AMD EPYC)."]}}